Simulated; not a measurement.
{"formula": "Gd3Sb5O12", "space_group": "I-43m", "property": "electric field gradients and quadrupole couplings", "method": {"name": "r²SCAN", "program": "dft", "known_error": "In our tests on 74 crystals, none a known magnet or with a U, 83 quadrupole couplings lay typically 10% from the measured ones, but small ones can be far off, and in four salts with nearly degenerate d orbitals Fe's Mössbauer splittings were mostly 1.6 to 3 times too large."}, "notes": ["The gradients are for atoms at rest. Vzz is the tensor's principal value of largest size. A coupling is the size of eQVzz/h, for the isotope's tabulated quadrupole moment Q (Stone, IAEA, INDC(NDS)-0833, 2021). A site's number counts its element's sites in the structure's order.", "Spin–orbit coupling is left out, which can move the gradients at and beside Gd and Sb. In our tests it moved some heavy elements' by next to nothing, and Bi's in Bi₂Se₃ by over half.", "The gradient at Gd is less sure than the known error says: in our tests on three metals, Gd's was 0.4 to 1.6 times the measured one.", "The gradients are those of the magnetic state, whose order, uneven filling of the orbitals or slight distortion can give a site a gradient or an asymmetry that the structure's symmetry forbids. Where it makes a site's atoms differ, the largest is given. An NQR line leaves out the hyperfine field of that order, which would split it.", "The remaining notes are on the crystal's structure and ground state.", "The gap in r²SCAN is typically 20 to 30% too narrow, by our tests.", "r²SCAN can choose the wrong magnetic order, or give one to a crystal that really has none."], "caution": "The crystal's structure or ground state is in some doubt; see the notes after the results.", "structure": {"cell": {"a": 10.886}, "sites": [["Gd", "12d", 0.25, 0.5, 0], ["Sb", "8c", 0.244, 0.244, 0.244], ["Sb", "12e", 0.2817, 0, 0], ["O", "24g", 0.0991, 0.0991, 0.3947], ["O", "24g", 0.1389, 0.1389, 0.6628]], "relaxed_in": "r²SCAN", "starting_structure": "a measured one from the Crystallography Open Database"}, "values": {"sites": {"Gd": {"Vzz_1e21_V_per_m2": -24.4, "asymmetry": 0.0, "isotope": "155Gd", "quadrupole_coupling_size_MHz": 750, "highest_NQR_line_MHz": 375}, "Sb1": {"Vzz_1e21_V_per_m2": -32.8, "asymmetry": 0.0, "Vzz_axis": "along ⟨111⟩", "isotope": "121Sb", "quadrupole_coupling_size_MHz": 431, "highest_NQR_line_MHz": 129}, "Sb2": {"Vzz_1e21_V_per_m2": -38.7, "asymmetry": 0.56, "Vzz_axis": "along ⟨100⟩", "isotope": "121Sb", "quadrupole_coupling_size_MHz": 508, "highest_NQR_line_MHz": 145}, "O1": {"Vzz_1e21_V_per_m2": 7.55, "asymmetry": 0.11, "isotope": "17O", "quadrupole_coupling_size_MHz": 4.68, "highest_NQR_line_MHz": 1.4}, "O2": {"Vzz_1e21_V_per_m2": 7.45, "asymmetry": 0.57, "isotope": "17O", "quadrupole_coupling_size_MHz": 4.61, "highest_NQR_line_MHz": 1.31}}}, "ground_state": {"method": "r²SCAN", "program": "dft", "energy_above_hull_meV_per_atom": 0, "magnetic_order": "ferrimagnetic", "kind_of_order_is_decided_in_this_method": false}, "notes_on_the_results": {"notes": ["By Löwdin's projections, Sb1's p orbital along the axis of Vzz holds 0.88 electrons, and the two across it 0.54 each on average; Sb2's p orbital along the axis of Vzz holds 0.91 electrons, and the two across it 0.54 each on average. These counts move charge from anions to cations, so they compare only between sites with like neighbours, and to about 0.03 electron. In our tests such counts followed large changes of a gradient, but not always those of about 10%.", "The remaining notes are on the crystal's structure and ground state.", "The magnetic order is undecided, since the lowest states are too close to rank with confidence."]}, "run_times": {"this_property": ["r²SCAN single point with electric field gradients (40 atoms, 4×4×4 k-mesh, spin-polarised): 2.1 min on 16 vCPUs (AMD EPYC).", "r²SCAN single point (40 atoms, 4×4×4 k-mesh, spin-polarised): 2.5 min on 16 vCPUs (AMD EPYC).", "Together these used 73 vCPU-minutes."]}}